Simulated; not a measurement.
{"formula": "Rb2PbTh2Te6", "space_group": "C2/m", "property": "refractive index and optical absorption", "method": {"name": "r²SCAN+rVV10 by independent particles, moved to HSE06's gap, without excitons, local fields, phonons or spin–orbit coupling", "program": "dft", "known_error": "In our tests on 54 crystals with direct gaps over 1.2 eV, it missed the refractive index measured below the gap by 3% on average, while Abbe numbers were about a quarter too high, and absorption near the edge was often only half the measured."}, "notes": ["If p, d or f levels of Pb and Te form a band edge, spin–orbit coupling mixes them, which can brighten a weak or forbidden transition, though not one that parity forbids, and can shrink the spread between polarisations.", "The onsets share the error of HSE06's gap. In our tests on 150 semiconductors to which it gave 1 to 4 eV, HSE06 missed the measured gap by 0.3 eV on average, and was up to about 1 eV too narrow in ionic ones.", "Coordinates of k are in the reciprocal axes of the conventional cell.", "The remaining notes are on the crystal's structure and ground state.", "The gap in r²SCAN+rVV10 is typically 20 to 30% too narrow, by our tests.", "With spin–orbit coupling a gap in r²SCAN+rVV10 is usually too narrow, so it needn't be nearer the real one than the gap without."], "caution": "Some of these results are doubtful; see the notes after them.", "values": {"refractive_index_at_long_wavelengths": 2.57, "electronic_permittivity": 6.61, "refractive_index_at_589_nm": 2.9, "refractive_index_at_589_nm_by_polarisation": {"perpendicular to the ab plane": 2.59, "along b": 3.04, "along a": 3.04}, "birefringence_at_long_wavelengths": 0.269, "birefringence_at_589_nm": 0.449, "abbe_number": null, "onset_of_direct_absorption_at_1_per_μm_eV": 2.72, "onset_above_band_gap_eV": 0.26, "onset_of_direct_absorption_at_10_per_μm_eV": 2.87, "direct_absorption_at_589_nm_per_μm": 0, "efficiency_of_an_ideal_solar_cell_0.5_μm_thick_by_direct_absorption_percent": 7.6}, "structure": {"cell": {"a": 7.936, "b": 13.784, "c": 8.891, "beta": 106.56}, "sites": [["Rb", "4g", 0, 0.1609, 0], ["Pb", "2c", 0, 0, 0.5], ["Th", "4h", 0, 0.3333, 0.5], ["Te", "4i", 0.2829, 0, 0.2924], ["Te", "8j", 0.2394, 0.1726, 0.7065]], "relaxed_in": "r²SCAN+rVV10", "starting_structure": "a calculated one from the Alexandria database"}, "ground_state": {"method": "r²SCAN+rVV10", "program": "dft", "energy_above_hull_meV_per_atom": 5, "magnetic_order": "none"}, "notes_on_the_results": {"notes": ["Every transition is moved up by 0.33 eV, which makes the least direct gap 2.68 eV, as in HSE06. The band gap in HSE06 is 2.47 eV, and without phonons nothing is absorbed between the two.", "The transition across r²SCAN+rVV10's least direct gap, at a point near k = (0, 0.52, 0), is weak: its Kane energy 2|p|²/m is 0.39 eV, as a mean over polarisations. The first transition at that point whose mean Kane energy is 1 eV or more lies 0.51 eV higher.", "Some polarisation reaches 1 per μm at 2.68 eV, and at 2.88 eV all of them do, a spread of 0.20 eV. The first polarisation lies along b and the last nearly perpendicular to the ab plane, 90° apart.", "Up to 10 eV, the mean ε₂, smoothed by 0.1 eV, has peaks of 10 at 3.7 eV, 10 at 4.9 eV and 7.1 at 6.1 eV.", "The mean index rises by 0.3966 from 656 to 486 nm, for an Abbe number of 4.8, which doesn't count, since the crystal absorbs at or near those wavelengths.", "Sunlight (AM1.5G) offers 6.6 mA/cm² above the band gap of 2.47 eV, of which a film 500 nm thick on a mirror, with no reflection at its front, absorbs 3.8 by direct transitions. With only the radiative loss of a perfect absorber with that gap, a film's efficiency would be 7.6%.", "Spin–orbit coupling, which is left out, narrows the least direct gap by 0.14 eV, and may move the onsets by as much."]}, "run_times": {"this_property": ["HSE06 single point with band energies (11 atoms, 3×3×3 k-mesh, bands at 9 k-points): 43 s on 16 vCPUs (Intel Xeon).", "r²SCAN+rVV10 single point with independent-particle optics (11 atoms, 36 k-points, 178 bands, k·p interpolation between the k-points): 2.1 min on 4 vCPUs (Intel Xeon).", "r²SCAN+rVV10 single point with independent-particle optics (11 atoms, 36 k-points, 1 k-point for the optics, 49 empty bands): 90 s on 4 vCPUs (Intel Xeon).", "Together these used 26 vCPU-minutes."]}}